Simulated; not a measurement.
{"formula": "In2Se3", "space_group": "C2/m", "property": "relaxed structure and formation energy", "method": {"name": "r²SCAN+rVV10", "program": "dft", "known_error": "On layered crystals in our tests, it missed measured formation enthalpies by 0.08 eV per atom and volumes by 1.9% on average. Its competing phases and elements may have used any of our builds. Put on one zero, their energies agreed within 0.13 meV per atom in nine of ten, but about one magnetic run in fifty ended in another state."}, "notes": ["A learned potential took the relaxation's first steps, and DFT finished it. No distortion of lower symmetry was looked for, except any that an order of spins or orbitals brings, so the crystal may be unstable against one.", "The hull is built from a list of measured and predicted phases of these elements, in the same method. Most of those were relaxed by a learned potential and then loosely by DFT, which in a few left the potential's cell as it was.", "A label such as In1 counts that element's sites, in the structure's order.", "The formation energy is relative to fcc In and trigonal Se."], "caution": "Some of these results are doubtful; see the notes after them.", "values": {"formation_energy_eV_per_atom": -0.589, "energy_above_hull_meV_per_atom": 85, "cohesive_energy_eV_per_atom": 3.27, "band_gap_eV": 0.48, "gap_is_direct": false, "least_direct_gap_eV": 0.59, "density_g_per_cm3": 5.43, "volume_Å3_per_atom": 28.56, "magnetic_order": "none", "dimensions_of_bonding": 2, "is_polar": false, "nearest_neighbours_Å": {"In–Se": 2.51}, "neighbours": {"In1": "4 Se (2 at 2.51, 1 at 2.62 and 1 at 2.76 Å) [InSe₄ tetrahedron, angles 105 to 115°]", "In2": "5 Se (2 at 2.66, 1 at 2.68 and 2 at 2.82 Å) [InSe₅ square pyramid]", "Se1": "3 In (1 at 2.62 and 2 at 2.66 Å)", "Se2": "4 In (1 at 2.68, 1 at 2.76 and 2 at 2.82 Å)", "Se3": "2 In at 2.51 Å (105° apart)"}, "shortest_distances_of_other_pairs_Å": {"In–In": 3.83}, "lowest_mixture_of_other_formulas": [{"formula": "In11Se16", "space_group": "P-4m2", "share_of_atoms": 0.982, "formation_energy_eV_per_atom": -0.661, "structure_is_by_analogy": true}, {"formula": "Se", "share_of_atoms": 0.018}], "energy_above_that_mixture_meV_per_atom": 60}, "measured": ["Measured on In2Se3 (phase not stated): band gap 1.3 eV.", "Measured on In2Se3 (α): band gap 1.2 eV.", "Measured on In2Se3 (phase not stated): cohesive energy 3.05 eV per atom (heats of formation).", "Measured on In2Se3 (phase not stated): density 5.67 g/cm³ (300 K).", "Measured on In2Se3 (orthorhombic): density 5.67 g/cm³.", "Measured on In2Se3 (SOL-A): formation enthalpy -78 kcal/mol (298 K).", "Measured on In2Se3 (phase not stated): formation enthalpy -82 kcal/mol (298 K).", "Measured on In2Se3 (phase not stated): formation enthalpy -345.6 kJ/mol (298 K).", "Measured on In2Se3 (phase not stated): smallest direct gap 1.42 eV (direct).", "Measured on In2Se3 (R-3m): volume 27.85 Å³/atom (diffraction)."], "structure": {"cell": {"a": 13.547, "b": 3.975, "c": 10.631, "beta": 93.9}, "sites": [["In", "4i", 0.0727, 0, 0.311], ["In", "4i", 0.3386, 0, 0.1126], ["Se", "4i", 0.1208, 0, 0.7263], ["Se", "4i", 0.1413, 0, 0.0725], ["Se", "4i", 0.355, 0, 0.571]], "relaxed_in": "r²SCAN+rVV10", "before_relaxation": {"source": "a calculated one from the Alexandria database", "space_group": "C2/m", "cell": {"a": 13.947, "b": 4.031, "c": 11.046, "beta": 94.5}, "sites": [["In", "4i", 0.0745, 0, 0.3014], ["In", "4i", 0.3377, 0, 0.1107], ["Se", "4i", 0.1169, 0, 0.7328], ["Se", "4i", 0.1441, 0, 0.0699], ["Se", "4i", 0.3534, 0, 0.5841]]}}, "notes_on_the_results": {"notes": ["With a gap as narrow as this crystal's, r²SCAN+rVV10 can put the wrong valley lowest, as it does in Ge.", "Through its 4 Se, In1 shares corners with 7 In (In–Se–In 104 to 134°). Through its 5 Se, In2 shares edges with 4 In, and corners with 5 In (In–Se–In 104 to 134°).", "The strongest bonds, judged by their lengths, form layers, and the shortest contact between those is Se–Se at 3.71 Å.", "The crystal lies 85 meV per atom above another structure of this formula, one built by analogy with a form of In₂S₃, in space group I4_1/amd. That structure has a formation energy of −0.674 eV per atom and 27.2 Å³ per atom, and is listed with 40 atoms in its primitive cell. On its own mesh of k-points, that structure's gap is 0.7 eV in r²SCAN+rVV10 (a full calculation, which looks between those k-points, may find it up to 1 eV narrower, or closed).", "Another structure of this formula, a measured one (COD 2106380) in space group P6_1, lies 81 meV per atom below the crystal.", "No moments survive from a start with parallel spins.", "The band gap is indirect, from a point near k = (0, 0.27, 0) to Γ. The least direct gap lies at Γ. Here k is in the reciprocal axes of the conventional cell.", "In r²SCAN+rVV10, a gap as narrow as this crystal's is often half the real one, or less."]}, "run_times": {"relaxation_and_ground_state": ["The learned potential PET-MAD, first guess at the structure, which DFT may not use (10 atoms): 11 s on 4 vCPUs (Intel Xeon).", "r²SCAN+rVV10 single point (10 atoms, 40 k-points, spin-polarised): 19 s on 4 vCPUs (Intel Xeon).", "r²SCAN+rVV10 relaxation, 2 runs (10 atoms): 11 s (144 k-points, 2 steps) and 17 s (80 k-points, 9 steps) on 16 vCPUs (AMD EPYC).", "r²SCAN+rVV10 single point with band energies (10 atoms, 96 k-points, bands at 132 k-points): 11 s on 16 vCPUs (AMD EPYC).", "r²SCAN+rVV10 single point with band energies (10 atoms, 96 k-points, bands at 14 k-points): 19 s on 4 vCPUs (Intel Xeon).", "Together these used 14 vCPU-minutes."]}}